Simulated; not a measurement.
{"material": "AlN with Nd on 25% of the cation sites, stress-free", "series": ["AlN with 12 X on cation sites, in a cell of 48 formula units, stress-free: the element X changes", "AlN with n Nd on cation sites, in a cell of 48 formula units, stress-free: the number n changes"], "method": "Plane-wave PAW DFT in our DFT code, with static nuclei, in a neutral periodic cell of 48 formula units, Al36Nd12N48. Structures were searched with the learned potential PET-MAD, which also proposed the steps, and relaxed on r²SCAN+rVV10's forces at the k-point (¼, ¼, ¼). Values in r²SCAN, PBEsol and LDA are each relaxed again in that functional, on its own lattice, and HSE06's are single points on the r²SCAN+rVV10 structures. Energies, gaps and charges are taken on four k-points that include Γ, after a search for lower electronic states, which also tries spin in the main method, and in the others if the gap is narrow. A gap is between the last filled and the first empty level there, a defect's included. The smooth cutoff is centred at 570 eV, or 510 eV in HSE06. The cell's size and c/a are free, and it keeps its hexagonal or cubic shape. The cations are in one fixed quasi-random arrangement. The 4f shell of Nd is held in the core. Coordinations are Hoppe's effective ones, with their weighted bond lengths. The layered structure is the wurtzite's own cell, relaxed with each column's mean buckling held at zero, so it needn't be a minimum. Rock salt and zinc blende have a quasi-random arrangement of their own. Two cells' levels are lined up by the mean electrostatic potential at their N atoms. There is no vibrational, surface or interface energy.", "known_errors": ["The checks against measurements give mean differences, for r²SCAN+rVV10 unless another method is named. Our marks were set beforehand. A value's is in brackets, and changes between compositions or stresses have to be within 50% of their size, with 80% going the right way.", "The lattice constant a, against AlScN and GaScN films: 0.8% off on 13 values (mark 1%); the changes are 31% off; 9 of 9 go the right way. This met our marks.", "The ratio c/a, against AlScN, AlBN, GaScN and ZnMgO films: 0.9% off on 20 values (mark 1.5%); the changes are 33% off; 12 of 12 go the right way. This met our marks.", "The HSE06 gap, against AlScN, AlBN, AlYN and ZnMgO films: 12% off on 13 values (mark 10%); the changes are 39% off; 7 of 8 go the right way. This missed our marks.", "The dopant's share past which rock salt is lower than wurtzite, against where it first appears in films: 33% off on 4 values (mark 25%). This missed our marks. It's 49% against 35 to 40% in AlScN, 37% against 58% in ZnMgO, and 19% against 30% in AlCrN.", "Other dopants weren't checked, nor the effects of vacancies or strain.", "VASP's r²SCAN+rVV10 differs by 1% on 7 energies (of 339 meV per formula unit on average).", "In undoped crystals, on 33 energies (of 350 meV per formula unit on average), the differences from the RPA are 3% for r²SCAN+rVV10, 5% for r²SCAN, 9% for PBEsol, 6% for LDA and 4% for HSE06.", "A doped cell's stress-free phases are searched twice, the second time harder. So a lower form may remain.", "Another quasi-random arrangement of the dopants changed 36 energies between phases by 5% on average, and 27 meV per formula unit at most."], "energy_over_the_wurtzite_phase_meV_per_formula_unit": {"layered hexagonal (held flat)": {"r²SCAN+rVV10": 319.2, "r²SCAN": 324.2, "PBEsol": 261.3, "LDA": 266.5, "HSE06": 311.1, "methods_agree_on_the_sign": "yes"}, "zinc blende": {"r²SCAN+rVV10": 103.2, "r²SCAN": 103.0, "PBEsol": 98.8, "LDA": 100.0, "HSE06": 110.5, "methods_agree_on_the_sign": "yes"}}, "lowest_of_these": {"r²SCAN+rVV10": "wurtzite", "r²SCAN": "wurtzite", "PBEsol": "wurtzite", "LDA": "wurtzite", "HSE06": "wurtzite"}, "changes": {"from": "AlN, stress-free", "the layered hexagonal (held flat) phase's energy over the wurtzite phase's, in meV per formula unit": {"r²SCAN+rVV10": 101.8, "r²SCAN": 96.8, "PBEsol": 76.6, "LDA": 85.3, "HSE06": 95.2, "methods_agree_on_the_sign": "yes"}, "the zinc blende phase's energy over the wurtzite phase's, in meV per formula unit": {"r²SCAN+rVV10": 55.3, "r²SCAN": 54.7, "PBEsol": 54.3, "LDA": 54.9, "HSE06": 58.2, "methods_agree_on_the_sign": "yes"}, "the wurtzite phase's gap, in eV": {"r²SCAN+rVV10": -2.17, "r²SCAN": -2.14, "PBEsol": -1.8, "LDA": -2.12, "HSE06": -2.18, "methods_agree_on_the_sign": "yes"}, "the wurtzite phase's last filled and first empty levels, in eV": {"HSE06": [0.66, -1.52]}}, "phases": {"wurtzite": {"search": "PET-MAD relaxed 51 starts, of which 51 kept this phase, and r²SCAN+rVV10 refined 2.", "r²SCAN+rVV10": {"a_A": 3.3, "c_A": 5.236, "c_over_a": 1.587, "mean_u": 0.3853, "least_and_most_buckling_of_a_column_A": [0.13, 0.81], "volume_per_cation_site_A3": 24.69, "by_element": {"Al": {"coordination": 3.9, "bond_A": 1.92, "bader_charge_e": 2.48}, "Nd": {"coordination": 4.1, "bond_A": 2.316, "bader_charge_e": 1.84}, "N": {"coordination": 3.3, "bond_A": 1.941, "bader_charge_e": -2.32}}}, "r²SCAN": {"a_A": 3.306, "c_A": 5.245}, "PBEsol": {"a_A": 3.305, "c_A": 5.224}, "LDA": {"a_A": 3.278, "c_A": 5.184}, "gap_eV": {"r²SCAN+rVV10": 2.72, "r²SCAN": 2.76, "PBEsol": 2.31, "LDA": 2.3, "HSE06": 3.45}}, "layered hexagonal (held flat)": {"r²SCAN+rVV10": {"a_A": 3.502, "c_A": 4.562, "c_over_a": 1.303, "mean_u": 0.5, "least_and_most_buckling_of_a_column_A": [0.0, 0.0], "volume_per_cation_site_A3": 24.22, "by_element": {"Al": {"coordination": 4.0, "bond_A": 1.952, "bader_charge_e": 2.49}, "Nd": {"coordination": 4.5, "bond_A": 2.325, "bader_charge_e": 1.84}, "N": {"coordination": 3.5, "bond_A": 1.973, "bader_charge_e": -2.33}}}, "r²SCAN": {"a_A": 3.503, "c_A": 4.594}, "PBEsol": {"a_A": 3.544, "c_A": 4.43}, "LDA": {"a_A": 3.517, "c_A": 4.388}, "gap_eV": {"r²SCAN+rVV10": 1.75, "r²SCAN": 1.76, "PBEsol": 1.61, "LDA": 1.57, "HSE06": 2.37}, "last_filled_and_first_empty_levels'_shifts_from_the_wurtzite_phase_eV": {"HSE06": [0.73, -0.34]}}, "rock salt": {"search": "PET-MAD relaxed 27 starts, of which 0 kept this phase, and r²SCAN+rVV10 refined 2.", "not_found": "In r²SCAN+rVV10 it distorted past our own limit of 0.40 Å rms. It ended 0.50 Å rms from that lattice's sites. That end lies at +409.2 meV per formula unit from the wurtzite phase."}, "zinc blende": {"search": "PET-MAD relaxed 51 starts, of which 51 kept this phase, and r²SCAN+rVV10 refined 2.", "r²SCAN+rVV10": {"a_A": 4.627, "volume_per_cation_site_A3": 24.76, "by_element": {"Al": {"coordination": 3.9, "bond_A": 1.921, "bader_charge_e": 2.47}, "Nd": {"coordination": 4.0, "bond_A": 2.302, "bader_charge_e": 1.81}, "N": {"coordination": 3.3, "bond_A": 1.939, "bader_charge_e": -2.31}}}, "r²SCAN": {"a_A": 4.636}, "PBEsol": {"a_A": 4.629}, "LDA": {"a_A": 4.592}, "gap_eV": {"r²SCAN+rVV10": 2.81, "r²SCAN": 2.83, "PBEsol": 2.31, "LDA": 2.43, "HSE06": 3.5}, "last_filled_and_first_empty_levels'_shifts_from_the_wurtzite_phase_eV": {"HSE06": [-0.07, -0.02]}}}, "r²SCAN+rVV10_structure_of_the_wurtzite_phase": {"cell_A": [[9.9, 0.0, 0.0], [0.0, 11.431, 0.0], [0.0, 0.0, 10.471]], "fractional_positions": {"Al": "0.0006 0.0089 0.9928; 0.1556 0.2550 0.0040; 0.9937 0.1593 0.2452; 0.1603 0.4114 0.2390; 0.9882 0.0042 0.5016; 0.1355 0.2588 0.4929; 0.9861 0.1721 0.7464; 0.1465 0.4156 0.7526; 0.9973 0.4986 0.9905; 0.0076 0.6752 0.2585; 0.1543 0.9274 0.2691; 0.9854 0.4981 0.5056; 0.1477 0.7596 0.5062; 0.9824 0.6628 0.7399; 0.1490 0.9184 0.7442; 0.3212 0.1801 0.2716; 0.5075 0.4058 0.2691; 0.5124 0.2463 0.4788; 0.3312 0.4931 0.0102; 0.5055 0.7458 0.9948; 0.5141 0.9282 0.2668; 0.5182 0.7513 0.5118; 0.5160 0.9060 0.7402; 0.8364 0.2459 0.9869; 0.6782 0.1538 0.2705; 0.6838 0.9931 0.5012; 0.8315 0.2494 0.5089; 0.6764 0.1575 0.7331; 0.8406 0.4178 0.7492; 0.6653 0.5041 0.9954; 0.8366 0.7443 0.9870; 0.8486 0.9195 0.2554; 0.6814 0.5040 0.5122; 0.8344 0.7502 0.5065; 0.6839 0.6714 0.7508; 0.8457 0.9131 0.7422", "Nd": "0.1312 0.7526 0.0030; 0.3373 0.9915 0.0128; 0.5170 0.2627 0.0291; 0.3378 0.9986 0.4906; 0.3156 0.1627 0.7396; 0.5115 0.4051 0.7356; 0.3412 0.6726 0.2440; 0.3145 0.4923 0.4844; 0.3300 0.6804 0.7484; 0.6806 0.9900 0.9962; 0.8490 0.4081 0.2452; 0.6753 0.6773 0.2398", "N": "0.0037 0.0031 0.1848; 0.1500 0.2484 0.1896; 0.9867 0.1636 0.4330; 0.1134 0.4089 0.4151; 0.9955 0.0113 0.6847; 0.1233 0.2657 0.6758; 0.9984 0.1701 0.9343; 0.1590 0.4159 0.9413; 0.0330 0.5274 0.1695; 0.1542 0.7721 0.2216; 0.9922 0.6618 0.4429; 0.1325 0.9150 0.4457; 0.9966 0.5021 0.6885; 0.1247 0.7622 0.6897; 0.9646 0.6434 0.9162; 0.1481 0.9375 0.9218; 0.3311 0.0100 0.2467; 0.5069 0.2375 0.2533; 0.3148 0.2083 0.4506; 0.5313 0.4143 0.4515; 0.3327 0.9592 0.7095; 0.5188 0.2160 0.6590; 0.3198 0.1865 0.9584; 0.4980 0.4430 0.9468; 0.3380 0.4601 0.2000; 0.5037 0.7958 0.1661; 0.3318 0.7012 0.4805; 0.5372 0.9022 0.4420; 0.3042 0.4848 0.6963; 0.5363 0.7511 0.6865; 0.3415 0.6574 0.9866; 0.5071 0.8877 0.9131; 0.6785 0.9979 0.2207; 0.8263 0.2188 0.1726; 0.6823 0.1575 0.4493; 0.8288 0.4127 0.4654; 0.6808 0.9927 0.6899; 0.8293 0.2533 0.6904; 0.6845 0.1754 0.9113; 0.8324 0.4122 0.9463; 0.6451 0.4834 0.1763; 0.8693 0.7653 0.1712; 0.6744 0.6628 0.4586; 0.8401 0.9103 0.4413; 0.6985 0.5157 0.6943; 0.8348 0.7545 0.6870; 0.6710 0.6673 0.9478; 0.8687 0.8992 0.9242"}}, "run_times": ["one phase's search with PET-MAD, and its r²SCAN+rVV10 relaxations in our DFT code, 6 runs (96 atoms): 173 to 507 s each on 8 vCPUs (AMD EPYC, AMD EPYC 9755, Intel Xeon).", "one route's r²SCAN+rVV10 relaxations and elastic bands in our DFT code, with starts and steps from PET-MAD (96 atoms): 1,407 s on 8 vCPUs (Intel Xeon).", "r²SCAN+rVV10 single points in our DFT code, with a search for lower electronic states and Bader charges (96 atoms): 1,209 s on 8 vCPUs (Intel Xeon).", "the phases, bands and saddle relaxed again in r²SCAN, in our DFT code, with steps from PET-MAD (96 atoms): 999 s on 8 vCPUs (Intel Xeon).", "r²SCAN single points in our DFT code, with a search for lower electronic states (96 atoms): 546 s on 8 vCPUs (Intel Xeon).", "the phases, bands and saddle relaxed again in PBEsol, in our DFT code, with steps from PET-MAD (96 atoms): 3,707 s on 8 vCPUs (Intel Xeon).", "PBEsol single points in our DFT code, with a search for lower electronic states (96 atoms): 199 s on 8 vCPUs (AMD EPYC).", "the phases, bands and saddle relaxed again in LDA, in our DFT code, with steps from PET-MAD (96 atoms): 1,228 s on 8 vCPUs (Intel Xeon).", "LDA single points in our DFT code, with a search for lower electronic states (96 atoms): 454 s on 8 vCPUs (Intel Xeon).", "HSE06 single points in our DFT code, with a search for lower electronic states (96 atoms): 29 s on one H100."]}